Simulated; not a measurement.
{"formula": "La3MnGaS7", "space_group": "P6_3", "property": "altermagnetism and spin splitting", "method": {"name": "r²SCAN", "program": "dft", "known_error": "Its classing of a given order agreed with a second analysis for all 137 antiferromagnets in our tests, and r²SCAN overstated the largest splitting by 40% in the one metal that we set against photoemission (Yang et al., arXiv:2405.12575)."}, "notes": ["A mean splitting is over a k-mesh with points where symmetry allows no splitting, which in our tests made it typically 5% too low, and can hide most of a small one.", "The search can miss an order that alternates from cell to cell, which would be no altermagnet. In our tests on 166 altermagnets that such a search had put below all other sorts of order, a missed one cut that lead by over 25% in a quarter of them, and lay below the altermagnet in two.", "The remaining notes are on the crystal's structure and ground state.", "r²SCAN can choose the wrong magnetic order, or give one to a crystal that really has none."], "caution": "The crystal's structure or ground state is in some doubt; see the notes after the results.", "structure": {"cell": {"a": 10.264, "c": 6.069}, "sites": [["La", "6c", 0.1395, 0.3749, 0], ["Mn", "2a", 0, 0, 0.2182], ["Ga", "2b", "1/3", "2/3", 0.5813], ["S", "2b", "1/3", "2/3", 0.2131], ["S", "6c", 0.0884, 0.2334, 0.4599], ["S", "6c", 0.1003, 0.5822, 0.7291]], "relaxed_in": "r²SCAN", "starting_structure": "a measured one from the Crystallography Open Database"}, "values": {"is_altermagnet": true, "largest_spin_moment_within_a_sphere_μB": 4.24, "wave_type": "g", "mean_splitting_in_the_top_1_eV_of_filled_states_eV": 0.015, "mean_splitting_in_the_bottom_1_eV_of_empty_states_eV": 0.007, "largest_splitting_in_those_filled_states_eV": 0.061, "is_clearly_below_other_sorts_of_order": false, "best_other_order_less_best_altermagnet_meV_per_magnetic_atom": 0.1}, "ground_state": {"method": "r²SCAN", "program": "dft", "energy_above_hull_meV_per_atom": 0, "magnetic_order": "antiferromagnetic"}, "notes_on_the_results": {"notes": ["In the calculated order, spins are opposed in all of the Mn–Mn pairs at 3.03 Å. The real crystal's pattern can be another.", "It is an altermagnet, of g-wave type. No translation or inversion takes one spin's atoms to the other's, but a sixfold screw rotation does. So the two spins' bands are split, with a sign that changes across four surfaces through Γ. Of the orders that were searched, the best that isn't an altermagnet lies within 0.5 meV per Mn of it, which is too close to rank. That compares the best order of each sort on the structure and k-points of the search's rougher runs, and so leaves out what each gains by relaxing. Some planes of its magnetic atoms lie 8.9 Å apart, and with the spins reversed in every other period across those it would be no altermagnet. With no atom moved, that order lies within 0.5 meV per Mn of it, which is too close to rank. The energy that is given for the best other order counts that one too.", "The splittings leave out spin–orbit coupling, and are between each band and the same band of the other spin at its k-point. The largest splitting found in the top 1 eV of the filled states is 0.061 eV, between −0.12 and −0.06 eV from the valence top, at a point near k = (0.25, 0.25, 0.29). Bands are paired in order of energy, which understates a splitting where they cross. Here k is in the reciprocal axes of the conventional cell.", "The remaining notes are on the crystal's structure and ground state.", "Without a U, the gap in r²SCAN of a compound with moments on an open d shell can be several times too narrow."]}, "run_times": {"this_property": ["r²SCAN single point, 2 runs (spin-polarised): 37 s (24 atoms, 4×4×4 k-mesh) and 4.2 min (48 atoms, 32 k-points) on 16 vCPUs (AMD EPYC)."]}}